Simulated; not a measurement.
{"formula": "MgPtSi", "space_group": "Pnma", "property": "relaxed structure and formation energy", "method": {"name": "r²SCAN", "program": "our DFT code", "known_error": "On alloys and other crystals with few anions or none in our tests, it missed measured formation enthalpies by 0.05 eV per atom and volumes by 1.5% on average."}, "notes": ["A learned potential took the relaxation's first steps, and DFT finished it. No distortion of lower symmetry was looked for, except any that an order of spins or orbitals brings, so the crystal may be unstable against one.", "The values with spin–orbit coupling rest on a further run, with no atom moved. All the others leave it out. In our tests on six compounds, our DFT code and VASP differed by 0.01 eV per atom on average in the coupling's effect on the formation energy.", "The hull is built from a list of measured and predicted phases of these elements, in the same method. Most of those were relaxed by a learned potential and then loosely by DFT, which in a few left the potential's cell as it was.", "In our tests the cohesive energies of 22 transition metals missed by 0.4 eV per atom on average, and a compound carries its elements' errors in proportion.", "The states at the Fermi level are averaged over about 0.1 eV.", "The formation energy is relative to hcp Mg, fcc Pt and diamond Si."], "values": {"formation_energy_eV_per_atom": -0.771, "energy_above_hull_meV_per_atom": 2, "cohesive_energy_eV_per_atom": 4.79, "band_gap_eV": 0.0, "states_at_fermi_level_per_eV_per_atom": 0.27, "unenhanced_sommerfeld_coefficient_mJ_per_K2_per_mol_of_atoms": 0.63, "density_g_per_cm3": 8.56, "volume_Å3_per_atom": 16.0, "magnetic_order": "none", "formation_energy_with_spin_orbit_eV_per_atom": -0.759, "band_gap_with_spin_orbit_eV": 0.0, "states_at_fermi_level_with_spin_orbit_per_eV_per_atom": 0.27, "dimensions_of_bonding": 3, "is_polar": false, "nearest_neighbours_Å": {"Pt–Si": 2.41, "Mg–Si": 2.8}, "neighbours": {"Mg": "5 Si (2 at 2.80 and 3 at 2.89 Å), 6 Pt (1 at 2.81, 3 at 2.98 and 2 at 3.03 Å) and 4 Mg (2 at 3.32 and 2 at 3.41 Å) [1 more Si at 3.43 Å]", "Pt": "4 Si (1 at 2.41, 2 at 2.44 and 1 at 2.49 Å) and 6 Mg (1 at 2.81, 3 at 2.98 and 2 at 3.03 Å)", "Si": "4 Pt (1 at 2.41, 2 at 2.44 and 1 at 2.49 Å) and 5 Mg (2 at 2.80 and 3 at 2.89 Å) [1 more Mg at 3.43 Å]"}, "shortest_distances_of_other_pairs_Å": {"Pt–Pt": 3.22, "Si–Si": 3.74}, "lowest_mixture_of_other_formulas": [{"formula": "Mg4Pt4Si3", "space_group": "C2/c", "share_of_atoms": 0.917, "formation_energy_eV_per_atom": -0.844, "structure_is_by_analogy": true}, {"formula": "Si", "share_of_atoms": 0.083}], "energy_above_that_mixture_meV_per_atom": 2}, "measured": ["Measured on MgPtSi (phase not stated): band gap 0 eV (a metal, no gap)."], "structure": {"cell": {"a": 6.537, "b": 4.076, "c": 7.207}, "sites": [["Mg", "4c", 0.0066, 0.25, 0.1819], ["Pt", "4c", 0.1755, 0.25, 0.5666], ["Si", "4c", 0.299, 0.25, 0.8815]], "relaxed_in": "r²SCAN", "before_relaxation": {"source": "a calculated one from the Materials Cloud three-dimensional crystals database, as copied in the data set Massive Atomic Diversity", "space_group": "Pnma", "cell": {"a": 6.505, "b": 4.084, "c": 7.17}, "sites": [["Mg", "4c", 0.0063, 0.25, 0.1833], ["Pt", "4c", 0.1766, 0.25, 0.5678], ["Si", "4c", 0.2987, 0.25, 0.8844]]}}, "notes_on_the_results": {"notes": ["Another structure of this formula, one from Alexandria in space group Pnma too, lies 4 meV per atom above the crystal, which counts as a tie, and has nearly the same volume.", "No lower state came from starting with parallel spins."]}, "run_times": {"relaxation_and_ground_state": ["Our DFT code, r²SCAN single point, 5 runs (12 atoms): from 7 s (168 k-points, light settings) to 45 s (168 k-points, spin-polarised, light settings) on 4 vCPUs (AMD EPYC), summing to 1.7 min.", "Our DFT code, r²SCAN relaxation (12 atoms, 224 k-points, 8 steps): 23 s on 16 vCPUs (AMD EPYC).", "Our DFT code, r²SCAN single point with band energies (12 atoms, 224 k-points, bands at 222 k-points): 10 s on 16 vCPUs (AMD EPYC).", "Our DFT code, r²SCAN single point with density of states (12 atoms, 108 k-points, 864-point k-mesh for the density of states): 12 s on 16 vCPUs (AMD EPYC).", "Our DFT code, r²SCAN+SOC single point with density of states (12 atoms, 108 k-points, 864-point k-mesh for the density of states): 72 s on 16 vCPUs (AMD EPYC).", "Together these used 38 vCPU-minutes."]}}